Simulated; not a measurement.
{"formula": "AgTaS3", "space_group": "Pnma", "property": "relaxed structure and formation energy", "method": {"name": "r²SCAN", "program": "dft", "known_error": "On compounds other than oxides and halides in our tests, it missed measured formation enthalpies by 0.06 eV per atom and volumes by 1.6% on average. Its competing phases and elements may have used any of our builds. Put on one zero, their energies agreed within 0.13 meV per atom in nine of ten, but about one magnetic run in fifty ended in another state."}, "notes": ["A learned potential took the relaxation's first steps, and DFT finished it. No distortion of lower symmetry was looked for, except any that an order of spins or orbitals brings, so the crystal may be unstable against one.", "The values with spin–orbit coupling rest on a further run, with no atom moved. All the others leave it out.", "The hull is built from a list of measured and predicted phases of these elements, in the same method. Most of those were relaxed by a learned potential and then loosely by DFT, which in a few left the potential's cell as it was.", "In our tests the cohesive energies of 22 transition metals missed by 0.4 eV per atom on average, and a compound carries its elements' errors in proportion.", "A label such as S1 counts that element's sites, in the structure's order.", "The formation energy is relative to fcc Ag, bcc Ta and orthorhombic S₈.", "r²SCAN puts Cu's and Ag's filled d levels too high, so such a compound's gap is typically 0.6 to 1.1 eV too narrow, and can close."], "caution": "Some of these results are doubtful; see the notes after them.", "structure": {"cell": {"a": 10.388, "b": 3.529, "c": 12.569}, "sites": [["Ag", "4c", 0.2412, 0.25, 0.2086], ["Ta", "4c", 0.4013, 0.25, 0.8739], ["S", "4c", 0.2538, 0.25, 0.4121], ["S", "4c", 0.4292, 0.25, 0.0905], ["S", "4c", 0.4373, 0.25, 0.6966]], "relaxed_in": "r²SCAN", "before_relaxation": {"source": "a calculated one from the Open Quantum Materials Database", "space_group": "Pnma", "cell": {"a": 10.316, "b": 3.534, "c": 12.593}, "sites": [["Ag", "4c", 0.2396, 0.25, 0.2102], ["Ta", "4c", 0.398, 0.25, 0.8757], ["S", "4c", 0.2589, 0.25, 0.4141], ["S", "4c", 0.429, 0.25, 0.0898], ["S", "4c", 0.4395, 0.25, 0.6976]]}}, "values": {"formation_energy_eV_per_atom": -0.779, "energy_above_hull_meV_per_atom": 32, "cohesive_energy_eV_per_atom": 4.72, "band_gap_eV": 0.83, "gap_is_direct": true, "least_direct_gap_eV": 0.83, "density_g_per_cm3": 5.55, "volume_Å3_per_atom": 23.04, "magnetic_order": "none", "formation_energy_with_spin_orbit_eV_per_atom": -0.776, "band_gap_with_spin_orbit_eV": 0.82, "least_direct_gap_with_spin_orbit_eV": 0.82, "dimensions_of_bonding": 3, "is_polar": false, "nearest_neighbours_Å": {"Ta–S": 2.26, "Ag–S": 2.45}, "neighbours": {"Ag": "4 S (1 at 2.45 and 3 at 2.56 Å) and 2 Ta at 3.10 Å [AgS₄, with angles of 87, 95, 123 and 124°]", "Ta": "6 S at 2.26 to 2.74 Å and 2 Ag at 3.10 Å [TaS₆ octahedron, uneven bonds, angles 76 to 108°]", "S1": "2 Ta at 2.44 Å and 1 Ag at 2.56 Å", "S2": "1 Ag at 2.45 Å and 3 Ta (2 at 2.53 and 1 at 2.74 Å)", "S3": "1 Ta at 2.26 Å and 2 Ag at 2.56 Å"}, "shortest_distances_of_other_pairs_Å": {"Ag–Ag": 3.53, "Ta–Ta": 3.53}, "lowest_mixture_of_other_formulas": [{"formula": "Ag3TaS4", "space_group": "P-43m", "share_of_atoms": 0.492, "formation_energy_eV_per_atom": -0.575, "structure_is_by_analogy": true}, {"formula": "TaS3", "space_group": "C2/m", "share_of_atoms": 0.308, "formation_energy_eV_per_atom": -0.946}, {"formula": "AgTa4S8", "space_group": "P6_3/mmc", "share_of_atoms": 0.2, "formation_energy_eV_per_atom": -1.124, "structure_is_by_analogy": true}], "energy_above_that_mixture_meV_per_atom": 20}, "measured": ["Measured on AgTaS3 (phase not stated): density 6.82 g/cm³ (orthorhombic, layered).", "Measured on TaAgS3 (Cmc21): volume 18.39 Å³/atom (diffraction)."], "notes_on_the_results": {"notes": ["Through its 4 S, Ag shares edges with 2 Ta, and corners with 2 Ag (Ag–S–Ag 87°) and 3 Ta. Through its 6 S, Ta shares edges with 2 Ag and 4 Ta, and corners with 3 Ag.", "The crystal lies 32 meV per atom above another structure of this formula, one from our own calculations in space group P-1. That structure has a formation energy of −0.811 eV per atom and 21.6 Å³ per atom, and is listed with 10 atoms in its primitive cell. On its own mesh of k-points, that structure's gap is 0.9 eV in r²SCAN (a full calculation, which looks between those k-points, may find it up to 1 eV narrower, or closed).", "Another structure of this formula, a measured one (COD 1509528) in space group Cmcm, lies 20 meV per atom below the crystal.", "No moments survive from a start with parallel spins.", "The band gap is direct, at a point near k = (0, 0, 0.28). The valence bands are as high at Γ, to within 0.01 eV. The conduction bands are as low at the zone-boundary point k = (0, 0, 0.5), to within 0.01 eV. Here k is in the reciprocal axes of the conventional cell."]}, "run_times": {"relaxation_and_ground_state": ["The learned potential PET-MAD, first guess at the structure, which DFT may not use (20 atoms): 15 s on 4 vCPUs (AMD EPYC).", "r²SCAN single point, 3 runs (20 atoms): from 16 s (24 k-points) to 31 s (96 k-points) on 4 vCPUs, summing to 67 s.", "r²SCAN single point (20 atoms, 108 k-points): 8 s on 16 vCPUs (AMD EPYC).", "r²SCAN relaxation (20 atoms, 48 k-points, 8 steps): 16 s on 16 vCPUs (AMD EPYC).", "r²SCAN single point with band energies, 2 runs (20 atoms, 60 k-points): 13 s (bands at 23 k-points) and 18 s (bands at 88 k-points) on 16 vCPUs.", "r²SCAN single point with band energies (20 atoms, 60 k-points, bands at 7 k-points): 19 s on 4 vCPUs (AMD EPYC).", "r²SCAN+SOC single point with band energies (20 atoms, 24 k-points, bands at 11 k-points): 20 s on 16 vCPUs (AMD EPYC).", "Together these used 27 vCPU-minutes."]}}